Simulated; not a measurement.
{"formula": "Cs2AgAcCl6", "space_group": "Fm-3m", "property": "refractive index and optical absorption", "method": {"name": "r²SCAN+rVV10 by independent particles, moved to HSE06's gap, without excitons, local fields, phonons or spin–orbit coupling", "program": "dft", "known_error": "In our tests on 54 crystals with direct gaps over 1.2 eV, it missed the refractive index measured below the gap by 3% on average, while Abbe numbers were about a quarter too high, and absorption near the edge was often only half the measured."}, "notes": ["The onsets rest on HSE06's gap, which is too narrow in such halides, and leave out excitons, which lower a real edge and so take back part of that error. In our tests on five, that gap lay from 1.5 eV under the measured edge of absorption to 0.3 above it.", "Coordinates of k are in the reciprocal axes of the conventional cell.", "The remaining notes are on the crystal's structure and ground state.", "r²SCAN+rVV10 puts Cu's and Ag's filled d levels too high, so such a compound's gap is typically 1 to 2 eV too narrow, and can close."], "structure": {"cell": {"a": 11.05}, "sites": [["Cs", "8c", 0.25, 0.25, 0.25], ["Ag", "4a", 0, 0, 0], ["Ac", "4b", 0.5, 0.5, 0.5], ["Cl", "24e", 0.2434, 0, 0]], "relaxed_in": "r²SCAN+rVV10", "starting_structure": "a guess, made by putting other elements into another crystal's structure, and relaxing or resizing it with learned potentials"}, "values": {"refractive_index_at_long_wavelengths": 1.7, "electronic_permittivity": 2.9, "refractive_index_at_589_nm": 1.73, "abbe_number": 43, "onset_of_direct_absorption_at_1_per_μm_eV": 5.46, "onset_above_band_gap_eV": 0.64, "onset_of_direct_absorption_at_10_per_μm_eV": 6.1, "direct_absorption_at_589_nm_per_μm": 0, "efficiency_of_an_ideal_solar_cell_0.5_μm_thick_by_direct_absorption_percent": 0.0}, "ground_state": {"method": "r²SCAN+rVV10", "program": "dft", "energy_above_hull_meV_per_atom": 62, "magnetic_order": "none"}, "notes_on_the_results": {"notes": ["Every transition is moved up by 1.02 eV, which makes the least direct gap 5.41 eV, as in HSE06. The band gap in HSE06 is 4.82 eV, and without phonons nothing is absorbed between the two.", "The transition across r²SCAN+rVV10's least direct gap, at a point near k = (0.15, 0, 0), is weak: its Kane energy 2|p|²/m is 0.15 eV, as a mean over polarisations. The first transition at that point whose mean Kane energy is 1 eV or more lies 1.48 eV higher.", "Up to 12 eV, the mean ε₂, smoothed by 0.1 eV, has peaks of 0.67 at 6.1 eV, 1.8 at 7.2 eV, 5.2 at 8.0 eV and 4.9 at 8.9 eV.", "Spin–orbit coupling, which is left out, narrows the band gap by 0.11 eV, but hardly changes the least direct one."]}, "run_times": {"this_property": ["HSE06 single point with band energies (10 atoms, 16 k-points, bands at 3 k-points): 15 s on 16 vCPUs (AMD EPYC).", "r²SCAN+rVV10 single point with independent-particle optics, 2 runs (10 atoms, 4×4×4 k-mesh): 40 s (1 k-point for the optics, 40 empty bands) and 4.0 min (71 empty bands, k·p interpolation between the k-points) on 4 vCPUs (Intel Xeon).", "Together these used 23 vCPU-minutes."]}}